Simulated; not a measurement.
{"formula": "SiSe2", "space_group": "Ibam", "property": "spin–orbit splittings at the band edges", "method": {"name": "r²SCAN with spin–orbit coupling", "program": "dft", "known_error": "In our tests on 11 semiconductors with no atom heavier than tellurium, r²SCAN's split-off energies were typically 5% under the measured ones (in Carrier and Wei, arXiv:cond-mat/0403409), while its gaps are usually too narrow, and its spin splittings have had only one test against measurement (Sakano et al., arXiv:1205.3005)."}, "notes": ["The bands, and so the gap, were made self-consistent with spin–orbit coupling, with no atom moved.", "The crystal has an inversion, which with time reversal keeps every level twofold, so no band's spins are split.", "Coordinates of k are in the reciprocal axes of the conventional cell.", "The remaining notes are on the crystal's structure and ground state.", "A real form can lie above another if it is made at high pressure or temperature. DFT can also misrank two forms, as r²SCAN puts rutile above anatase, and hcp Co above bcc.", "The gap in r²SCAN+rVV10 is typically 20 to 30% too narrow, by our tests."], "caution": "The crystal's structure or ground state is in some doubt; see the notes after the results.", "values": {"r²SCAN_gap_without_the_coupling_eV": 2.04, "r²SCAN_gap_with_the_coupling_eV": 2.05, "valence_top_at": "near k = (0.59, 0.01, 0)", "conduction_bottom_at": "zone-boundary point k = (0, 1, 0)", "valence_spin_splitting_meV": 0, "valence_spin_splitting_coefficient_α_eV_Å": 0, "conduction_spin_splitting_meV": 0, "conduction_spin_splitting_coefficient_α_eV_Å": 0}, "measured": ["Measured on SiSe2 (phase not stated): band gap 2.4 eV."], "structure": {"cell": {"a": 5.998, "b": 9.571, "c": 5.849}, "sites": [["Si", "4a", 0, 0, 0.25], ["Se", "8j", 0.2146, 0.1244, 0]], "relaxed_in": "r²SCAN+rVV10", "starting_structure": "a measured one from the Crystallography Open Database"}, "ground_state": {"method": "r²SCAN+rVV10", "program": "dft", "energy_above_hull_meV_per_atom": 15, "magnetic_order": "none"}, "notes_on_the_results": {"notes": ["Without the coupling, neither edge is a threefold level that lies clear of the other bands, so no split-off energy is given.", "The remaining notes are on the crystal's structure and ground state.", "The crystal lies 15 meV per atom above another structure of this formula, one built by analogy with a form of SiS₂, in space group P2_1/c, whose strongest bonds, judged by their lengths, form layers."]}, "run_times": {"this_property": ["r²SCAN single point, 2 runs (6 atoms): 6 s (72 k-points) and 6 s (245 k-points) on 4 vCPUs (AMD EPYC).", "r²SCAN single point with band energies, 2 runs (6 atoms, 72 k-points): 5 s (bands at 11 k-points) and 7 s (bands at 78 k-points) on 4 vCPUs (AMD EPYC).", "r²SCAN+SOC single point with band energies (6 atoms, 72 k-points, with a search for the band edges): 27 s on 16 vCPUs (AMD EPYC).", "Together these used 8.8 vCPU-minutes."]}}